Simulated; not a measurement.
{"formula": "Zr6Cu5Zn", "space_group": "Immm", "property": "plasma frequency and Fermi velocity", "method": {"name": "r²SCAN", "program": "The DFT code and BoltzTraP2 26.3.1", "known_error": "In our tests on 28 metals, its plasma frequencies missed the measured ones by 13% in the median and were mostly too high, most of all in the magnets Fe and FeSn, at 1.7 and 2.6 times the measured."}, "notes": ["BoltzTraP2 interpolated the bands from 2800 irreducible k-points. The sums over the Fermi surface are at 300 K, without spin–orbit coupling. The plasma frequency is Drude's, unscreened. All electrons are taken to have one mean free path λ, which isn't calculated. Correlations that make electrons heavier are left out.", "These are the figures of the magnetic order that is given, and can change much with that order.", "The remaining notes are on the crystal's structure and ground state.", "r²SCAN can give a metal moments that are too large, or that the real one lacks, and can choose the wrong order."], "structure": {"cell": {"a": 4.629, "b": 6.545, "c": 13.905}, "sites": [["Zr", "4g", 0, 0.2451, 0], ["Zr", "8l", 0, 0.2522, 0.3306], ["Cu", "2b", 0, 0.5, 0.5], ["Cu", "4i", 0, 0, 0.1645], ["Cu", "4j", 0.5, 0, 0.3389], ["Zn", "2c", 0.5, 0.5, 0]], "relaxed_in": "r²SCAN", "starting_structure": "a calculated one from the Alexandria database"}, "values": {"plasma_frequency_eV": 3.42, "rms_fermi_velocity_1e5_m_per_s": 3.97, "resistivity_times_mean_free_path_1e-16_ohm_m2": 17.8, "lowest_plasma_frequency_eV": 3.34, "highest_plasma_frequency_eV": 3.47, "resistivity_times_mean_free_path_along_best_axis_1e-16_ohm_m2": 17.4, "resistivity_times_mean_free_path_along_worst_axis_1e-16_ohm_m2": 18.4, "spin_polarisation_of_current_percent": -44}, "ground_state": {"method": "r²SCAN", "program": "dft", "energy_above_hull_meV_per_atom": 49, "magnetic_order": "ferromagnetic"}, "notes_on_the_results": {"notes": ["The plasma frequency is 3.47 eV along b, 3.45 along a and 3.34 along c, with a root mean square of 3.42.", "The resistivity times λ is 17.4 × 10⁻¹⁶ Ω m² along b, 17.5 along a and 18.4 along c, with a harmonic mean of 17.8.", "The mean plasma frequency is 1.81 eV for the majority spin and 2.90 eV for the minority spin, which add in squares. In these sums the two spins have 0.19 and 0.31 states per eV and atom, with root-mean-square velocities of 3.40 and 4.28 × 10⁵ m/s. With one relaxation time, the current's spin polarisation is 44%, in favour of the minority spin."]}, "run_times": {"this_property": ["r²SCAN single point with band energies, 17 runs (12 atoms, 432 k-points, spin-polarised): from 18 s (bands at 66 k-points) to 2.1 min (bands at 391 k-points) on 16 vCPUs, summing to 18 min.", "BoltzTraP2, band interpolation and Boltzmann transport, 5 runs (12 atoms): from 5 s (18 bands, 66 irreducible k-points) to 59 s (20 bands, 2,800 irreducible k-points) on 4 vCPUs (AMD EPYC), summing to 89 s.", "Together these used 5.0 vCPU-hours."]}}